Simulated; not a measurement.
{"material": "amorphous SiO₂/largely crystalline HfO₂ with an oxide layer of La, at 3.6×10¹⁴ cations/cm²", "family": "thinner and thicker dipole layers between amorphous silica and largely crystalline hafnia", "design": {"dopant": "La", "codopant": null, "share": 50, "cations": 4}, "added_cations_1e14_per_cm2": {"La": 3.63}, "method": "Learned potentials made this structure. NEP89 quenched the two films, and PET-MAD relaxed them, and then, with every mass set to 25 u, melted the middle of the stack at 5000 K, held it at 3200 K for 4.5 ps, cooled it to 1400 K in 9 ps and then to 100 K, and relaxed it. r²SCAN at 500 eV (PAW, Γ point, dipole correction) then relaxed it for up to 12 steps, towards 0.12 eV/Å. Atoms tagged 0 stayed where the potentials put them, and those tagged 2 moved as one body. The undoped stacks' and crystalline oxides' values were calculated beforehand in the DFT code, with the same PAW files. A threshold shift is the vacuum step of a blank, which is the same stack with a layer of HfO₂, less this stack's. The blank's layer has as many cations as this one. What HSE06 adds to the blank is taken from a blank with eight. No cell was tested for whether bonds still join the silica to the hafnia.", "check_against_measurements": "At this dose the method failed its check. With La, Al and Y, mean shifts from the blank were 0.165 V off, where predicting no shift gives 0.166, though the three came out in the measured order. From the stack with no layer, which wasn't the check's zero, they were 0.05 V off. The measured values were interpolated or scaled from other doses, and the other elements and quantities are unchecked at this one. Measured with La alone, in other stacks: −55 mV for each 10¹⁴/cm² (Suarez-Segovia et al., IEEE Electron Device Letters), and −0.35 V from a cap of unknown dose (Sato et al., VLSI Symposium 2008).", "limits": "There is no silicon channel, gate metal or fixed charge, and the layer was put at the interface by hand. The potentials have no explicit long-range electrostatics. PET-MAD's energies favour large dipoles more than r²SCAN's do, so it probably exaggerates differences between layers. The slab's free faces can set its gap. The melt's height is fixed by an assumed volume for each oxide, which the added thickness mostly repeats.", "note": "This is one small glass. Its step scatters from glass to glass by 0.6 to 1.2 V, depending on the layer, so only the mean of many is a prediction. A state's shares are as the DFT code divides it among the atoms, and another division would give other shares.", "zero_of_the_shifts": "The blank only adds HfO₂ to HfO₂, which should shift nothing, yet its vacuum step lies 0.21 ± 0.05 V from that of the stack with no layer, for an unknown cause. So the zero of these shifts is unsure by about that much, and those from the blank were mostly more negative than the measured ones.", "threshold_shift_of_all_cells_V": {"mean": -0.358, "standard_error": 0.069, "cells": 128, "mean_from_the_stack_with_no_layer": -0.145}, "r2SCAN": {"vacuum_step_hafnia_less_silica_eV": -0.34, "slab_gap_eV": 3.714, "highest_filled_state_shares": {"Si": 0.0, "O": 0.95, "Hf": 0.05, "La": 0.01}, "lowest_empty_state_shares": {"Si": 0.33, "O": 0.65, "Hf": 0.0, "La": 0.01}, "threshold_shift_V": -0.841, "largest_force_left_eV_per_angstrom": 0.103, "dopants": {"La": {"effective_coordination_number": 4.72, "oxygen_bond_angstrom": 2.396, "share_of_its_oxygens_on_Si": 0.78, "share_of_its_oxygens_on_Hf": 0.5}}, "Si_O_Si_bridges": 41, "oxygens_on_one_Si": 13, "O_O_bonds": 0}, "structure_from_the_learned_potentials": {"cell_angstrom": [10.5, 10.5, 28.0], "elements": "Si O O O O O O O O O Si Si O Si O O O O O Si O O Si Si Si O O Si O O O O O Si Si Si Si O O O Si O Si O O Si O Si O O O O O O O Si Si O O Si O Si Si O O Si O O O O O Si Hf Hf O Hf Hf O O O Hf O Hf O O O O O O O O O O O Hf Hf O O O O O O O O O O O Hf O O O Hf O Hf Hf O Hf O O Hf O Hf Hf O O Hf O O Hf O O Hf Hf O Hf O O O Hf O Hf O O Hf La La O La O O O La O O", "tags": "0100100000001111101000011001101000111101010101101010101100100110000111101112121222122222222111221122211212211212121112121222111221112121111212211111111111", "positions_angstrom": [[1.001, 0.464, 6.35], [0.961, 9.496, 10.228], [0.733, 9.462, 5.724], [10.414, 1.648, 6.009], [8.494, 7.159, 14.184], [9.079, 9.995, 8.687], [3.467, 5.588, 7.562], [7.79, 6.24, 5.362], [2.524, 7.428, 5.737], [0.857, 7.606, 7.675], [3.625, 1.691, 6.814], [9.263, 5.832, 5.945], [1.963, 9.463, 12.935], [9.673, 6.075, 14.152], [5.263, 8.768, 11.903], [2.955, 7.882, 11.114], [1.918, 5.471, 11.788], [1.061, 4.887, 7.912], [0.351, 0.345, 14.83], [0.24, 6.236, 8.305], [2.949, 3.075, 7.301], [9.174, 3.035, 8.042], [0.988, 7.881, 6.073], [5.313, 5.237, 14.448], [2.378, 3.972, 11.254], [4.939, 6.402, 5.414], [7.831, 2.153, 5.984], [1.581, 0.382, 13.798], [0.067, 6.228, 9.92], [4.55, 7.909, 7.494], [5.255, 0.763, 10.836], [6.599, 3.22, 8.042], [0.977, 0.293, 7.956], [2.572, 4.368, 8.175], [0.104, 2.029, 11.64], [0.057, 10.494, 9.276], [0.429, 6.099, 11.509], [7.38, 9.404, 10.63], [10.41, 6.859, 5.352], [5.028, 6.532, 13.499], [3.802, 6.824, 6.529], [3.811, 5.104, 15.151], [9.294, 2.764, 6.418], [7.904, 3.721, 10.49], [5.089, 1.95, 6.146], [4.469, 8.159, 10.614], [2.935, 4.148, 9.717], [7.906, 3.385, 9.019], [0.886, 3.332, 11.07], [3.947, 0.714, 8.047], [6.61, 0.137, 12.998], [9.305, 6.053, 7.569], [10.224, 1.214, 10.26], [6.349, 5.993, 7.524], [1.286, 1.28, 12.489], [6.225, 10.084, 11.586], [7.565, 9.588, 9.018], [6.233, 4.165, 5.587], [0.519, 6.543, 15.013], [6.339, 5.727, 5.917], [6.504, 0.295, 8.792], [4.94, 0.284, 9.246], [1.603, 8.748, 11.502], [2.498, 0.951, 5.902], [7.126, 8.416, 7.999], [6.422, 2.822, 6.455], [9.533, 4.225, 5.692], [9.352, 2.218, 12.579], [5.428, 7.12, 9.796], [3.433, 3.253, 12.182], [4.286, 9.36, 9.56], [5.906, 7.376, 8.229], [1.736, 2.591, 18.55], [8.794, 2.86, 18.487], [3.835, 8.77, 15.334], [8.754, 6.963, 22.219], [5.484, 8.195, 18.367], [1.751, 8.217, 20.634], [7.279, 6.954, 18.349], [1.754, 0.242, 20.829], [3.503, 9.629, 21.118], [5.253, 8.217, 20.637], [6.705, 5.246, 17.472], [0.006, 5.813, 22.642], [3.503, 3.006, 22.59], [8.754, 5.49, 20.833], [0.003, 8.253, 22.591], [5.252, 2.966, 20.633], [6.999, 3.005, 22.589], [7.003, 8.255, 22.594], [3.505, 0.566, 22.643], [2.988, 0.746, 14.565], [3.407, 4.09, 18.986], [10.435, 1.571, 18.606], [3.504, 4.378, 21.118], [0.003, 9.628, 21.121], [4.979, 0.747, 17.229], [2.091, 6.47, 17.263], [0.004, 3.004, 22.587], [7.002, 0.566, 22.648], [1.754, 2.968, 20.633], [7.019, 9.45, 19.026], [0.044, 4.15, 18.908], [3.504, 5.815, 22.645], [6.169, 8.937, 16.626], [8.752, 8.217, 20.637], [5.255, 0.242, 20.829], [0.012, 0.332, 16.887], [1.882, 1.206, 16.986], [5.252, 5.492, 20.83], [3.39, 1.554, 19.053], [7.003, 9.628, 21.123], [8.915, 1.722, 16.602], [1.755, 6.962, 22.216], [5.118, 2.398, 18.611], [7.073, 1.632, 18.492], [7.051, 0.377, 16.893], [8.752, 0.241, 20.834], [1.456, 9.212, 16.786], [5.254, 1.713, 22.217], [10.202, 6.957, 17.987], [8.753, 1.713, 22.218], [5.253, 6.963, 22.219], [7.002, 5.816, 22.643], [3.528, 8.973, 18.486], [3.32, 10.296, 16.571], [6.63, 1.301, 15.229], [0.004, 0.565, 22.644], [1.754, 1.714, 22.216], [4.863, 6.349, 17.844], [8.625, 4.488, 17.248], [1.565, 8.067, 18.377], [7.002, 4.379, 21.118], [5.212, 3.757, 17.093], [0.004, 4.378, 21.117], [9.526, 4.698, 15.034], [6.943, 4.062, 19.085], [0.029, 9.369, 18.987], [8.764, 8.332, 18.506], [1.756, 5.492, 20.826], [0.089, 5.261, 16.885], [3.499, 8.256, 22.588], [8.752, 2.967, 20.634], [3.465, 4.984, 17.18], [4.802, 1.898, 13.453], [8.264, 2.755, 14.424], [5.931, 3.849, 13.891], [2.684, 7.212, 14.323], [1.659, 3.932, 16.891], [0.572, 7.637, 12.032], [8.8, 9.595, 16.927], [6.485, 8.173, 14.404], [6.403, 5.823, 15.53], [9.879, 5.535, 12.586]]}, "structure_after_r2SCAN": {"cell_angstrom": [10.5, 10.5, 28.0], "elements": "Si O O O O O O O O O Si Si O Si O O O O O Si O O Si Si Si O O Si O O O O O Si Si Si Si O O O Si O Si O O Si O Si O O O O O O O Si Si O O Si O Si Si O O Si O O O O O Si Hf Hf O Hf Hf O O O Hf O Hf O O O O O O O O O O O Hf Hf O O O O O O O O O O O Hf O O O Hf O Hf Hf O Hf O O Hf O Hf Hf O O Hf O O Hf O O Hf Hf O Hf O O O Hf O Hf O O Hf La La O La O O O La O O", "tags": "0100100000001111101000011001101000111101010101101010101100100110000111101112121222122222222111221122211212211212121112121222111221112121111212211111111111", "positions_angstrom": [[1.001, 0.464, 6.35], [0.9, 9.452, 10.175], [0.733, 9.462, 5.724], [10.414, 1.648, 6.009], [8.406, 7.08, 14.042], [9.079, 9.995, 8.687], [3.467, 5.588, 7.562], [7.79, 6.24, 5.362], [2.524, 7.428, 5.737], [0.857, 7.606, 7.675], [3.625, 1.691, 6.814], [9.263, 5.832, 5.945], [1.916, 9.485, 12.814], [9.572, 5.996, 14.018], [5.217, 8.755, 11.872], [2.911, 7.852, 11.03], [1.889, 5.452, 11.778], [1.061, 4.887, 7.912], [0.161, 0.21, 14.66], [0.24, 6.236, 8.305], [2.949, 3.075, 7.301], [9.174, 3.035, 8.042], [0.988, 7.881, 6.073], [5.154, 5.157, 14.205], [2.318, 3.946, 11.23], [4.939, 6.402, 5.414], [7.831, 2.153, 5.984], [1.431, 0.347, 13.7], [0.058, 6.25, 9.898], [4.55, 7.909, 7.494], [5.238, 0.731, 10.833], [6.599, 3.22, 8.042], [0.977, 0.293, 7.956], [2.572, 4.368, 8.175], [0.018, 2.062, 11.577], [0.042, 10.496, 9.257], [0.401, 6.069, 11.473], [7.362, 9.367, 10.616], [10.41, 6.859, 5.352], [4.888, 6.451, 13.258], [3.802, 6.824, 6.529], [3.658, 5.011, 14.914], [9.294, 2.764, 6.418], [7.905, 3.819, 10.461], [5.089, 1.95, 6.146], [4.441, 8.126, 10.584], [2.919, 4.144, 9.712], [7.906, 3.385, 9.019], [0.806, 3.366, 11.009], [3.947, 0.714, 8.047], [6.625, 0.052, 12.991], [9.305, 6.053, 7.569], [10.204, 1.239, 10.189], [6.349, 5.993, 7.524], [1.18, 1.305, 12.429], [6.215, 10.051, 11.576], [7.565, 9.588, 9.018], [6.233, 4.165, 5.587], [0.413, 6.448, 14.861], [6.339, 5.727, 5.917], [6.504, 0.295, 8.792], [4.938, 0.268, 9.243], [1.562, 8.716, 11.431], [2.498, 0.951, 5.902], [7.126, 8.416, 7.999], [6.422, 2.822, 6.455], [9.533, 4.225, 5.692], [9.228, 2.224, 12.458], [5.42, 7.096, 9.782], [3.331, 3.18, 12.148], [4.294, 9.337, 9.533], [5.906, 7.376, 8.229], [1.51, 2.462, 18.322], [8.554, 2.724, 18.266], [3.624, 8.696, 15.177], [8.514, 6.844, 21.979], [5.249, 8.058, 18.14], [1.51, 8.098, 20.395], [7.039, 6.824, 18.127], [1.513, 0.124, 20.59], [3.263, 9.51, 20.879], [5.013, 8.098, 20.397], [6.482, 5.117, 17.244], [-0.234, 5.694, 22.403], [3.263, 2.887, 22.35], [8.513, 5.372, 20.593], [-0.237, 8.134, 22.352], [5.011, 2.848, 20.394], [6.759, 2.886, 22.349], [6.762, 8.136, 22.354], [3.264, 0.447, 22.403], [2.808, 0.714, 14.502], [3.201, 3.946, 18.744], [10.198, 1.459, 18.42], [3.263, 4.259, 20.878], [-0.237, 9.509, 20.881], [4.771, 0.604, 17.065], [1.857, 6.287, 17.155], [-0.236, 2.886, 22.348], [6.762, 0.447, 22.408], [1.513, 2.849, 20.394], [6.784, 9.333, 18.787], [-0.18, 4.048, 18.661], [3.264, 5.696, 22.406], [5.944, 8.825, 16.418], [8.512, 8.098, 20.397], [5.015, 0.123, 20.589], [-0.216, 0.166, 16.73], [1.622, 1.06, 16.812], [5.012, 5.373, 20.59], [3.155, 1.411, 18.823], [6.762, 9.509, 20.883], [8.693, 1.56, 16.421], [1.514, 6.844, 21.977], [4.882, 2.278, 18.391], [6.848, 1.51, 18.306], [6.826, 0.265, 16.714], [8.512, 0.122, 20.594], [1.24, 9.058, 16.586], [5.014, 1.594, 21.977], [9.962, 6.842, 17.774], [8.513, 1.594, 21.978], [5.012, 6.844, 21.979], [6.761, 5.697, 22.403], [3.29, 8.843, 18.299], [3.091, 10.171, 16.447], [6.373, 1.324, 15.128], [-0.236, 0.447, 22.404], [1.514, 1.596, 21.977], [4.635, 6.225, 17.58], [8.382, 4.324, 17.004], [1.32, 7.929, 18.174], [6.762, 4.26, 20.878], [4.995, 3.621, 16.849], [-0.236, 4.26, 20.878], [9.401, 4.612, 14.868], [6.696, 3.941, 18.852], [-0.222, 9.269, 18.736], [8.518, 8.199, 18.273], [1.516, 5.374, 20.587], [-0.089, 5.127, 16.725], [3.259, 8.137, 22.349], [8.512, 2.848, 20.395], [3.256, 4.84, 16.936], [4.664, 1.79, 13.425], [8.107, 2.684, 14.32], [5.804, 3.779, 13.668], [2.548, 7.132, 14.113], [1.464, 3.779, 16.644], [0.566, 7.597, 12.02], [8.55, 9.446, 16.686], [6.39, 8.047, 14.247], [6.237, 5.732, 15.305], [9.797, 5.481, 12.456]]}, "run_times": ["melt and quench of 2 cells with the learned potential PET-MAD, 64 runs (154 atoms): 1,943 to 4,357 s each on 4 vCPUs (AMD EPYC, Intel Xeon).", "r²SCAN relaxation, 128 runs (154 atoms): 103 to 865 s each on 16 vCPUs (AMD EPYC, Intel Xeon).", "HSE06 single point, 4 runs (154 atoms): 361 to 417 s each on 16 vCPUs (AMD EPYC)."]}